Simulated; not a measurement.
{"formula": "FeIr5", "space_group": "P4/mmm", "property": "altermagnetism and spin splitting", "method": {"name": "r²SCAN", "program": "dft", "known_error": "Its classing of a given order agreed with a second analysis for all 137 antiferromagnets in our tests, so it is as sure as the calculated order and structure."}, "notes": ["In the calculated order, spins are opposed in all of the Fe–Fe pairs at 2.72 Å and in none at 3.85 Å. The real crystal's pattern can be another.", "The values leave out spin–orbit coupling.", "The remaining notes are on the crystal's structure and ground state.", "r²SCAN puts the magnetic metals Cr, Fe and Co too low in energy beside many of their compounds, so one that has been made can seem unstable, most of all where that element is among its competing phases.", "r²SCAN can give a metal moments that are too large, or that the real one lacks, and can choose the wrong order."], "caution": "The crystal's structure or ground state is in some doubt; see the notes after the results.", "structure": {"cell": {"a": 2.72, "c": 11.243}, "sites": [["Fe", "1a", 0, 0, 0], ["Ir", "1d", 0.5, 0.5, 0.5], ["Ir", "2g", 0, 0, 0.3295], ["Ir", "2h", 0.5, 0.5, 0.1581]], "relaxed_in": "r²SCAN", "starting_structure": "a calculated one from the Alexandria database"}, "values": {"is_altermagnet": false, "largest_spin_moment_within_a_sphere_μB": 3.02}, "ground_state": {"method": "r²SCAN", "program": "dft", "energy_above_hull_meV_per_atom": 41, "magnetic_order": "antiferromagnetic"}, "notes_on_the_results": {"notes": ["It isn't an altermagnet, since a translation takes one spin's atoms to the other's, which makes the two spins' bands the same at every k-point. None of the orders that were searched is one.", "The remaining notes are on the crystal's structure and ground state.", "Another structure of this formula, one from Alexandria in space group Cmmm, lies 19 meV per atom below the crystal."]}}